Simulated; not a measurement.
{"formula": "ZrNb2Ru3", "space_group": "Cmmm", "property": "relaxed structure and formation energy", "method": {"name": "r²SCAN", "program": "dft", "known_error": "On alloys and other crystals with few anions or none in our tests, it missed measured formation enthalpies by 0.05 eV per atom and volumes by 1.5% on average. Its competing phases and elements may have used any of our builds. Put on one zero, their energies agreed within 0.13 meV per atom in nine of ten, but about one magnetic run in fifty ended in another state."}, "notes": ["A learned potential took the relaxation's first steps, and DFT finished it. No distortion of lower symmetry was looked for, except any that an order of spins or orbitals brings, so the crystal may be unstable against one.", "The hull is built from a list of measured and predicted phases of these elements, in the same method. Most of those were relaxed by a learned potential and then loosely by DFT, which in a few left the potential's cell as it was.", "In our tests the cohesive energies of 22 transition metals missed by 0.4 eV per atom on average, and a compound carries its elements' errors in proportion.", "The states at the Fermi level are averaged over about 0.1 eV.", "A label such as Ru1 counts that element's sites, in the structure's order.", "The formation energy is relative to ω-Zr (lower in r²SCAN than its usual form), bcc Nb and hcp Ru.", "Our list of phases has no other structure of this formula, so none was compared.", "The calculation leaves out spin–orbit coupling, which is strong on Ru, and can change or remove the moments, and with them the order and any gap."], "caution": "Some of these results are doubtful; see the notes after them.", "values": {"formation_energy_eV_per_atom": -0.372, "energy_above_hull_meV_per_atom": 74, "cohesive_energy_eV_per_atom": 6.61, "band_gap_eV": 0.0, "states_at_fermi_level_per_eV_per_atom": 0.95, "unenhanced_sommerfeld_coefficient_mJ_per_K2_per_mol_of_atoms": 2.23, "density_g_per_cm3": 9.87, "volume_Å3_per_atom": 16.27, "magnetic_order": "ferromagnetic", "kind_of_order_is_decided_in_this_method": true, "net_moment_μB_per_formula_unit": 0.81, "dimensions_of_bonding": 3, "is_polar": false, "nearest_neighbours_Å": {"Nb–Ru": 2.71, "Zr–Ru": 2.76}, "neighbours": {"Zr": "8 Ru (4 at 2.76 and 4 at 2.78 Å), 2 Zr at 3.19 Å and 4 Nb at 3.23 Å", "Nb": "8 Ru (2 at 2.71, 4 at 2.76 and 2 at 2.81 Å), 4 Nb (2 at 3.12 and 2 at 3.19 Å) and 2 Zr at 3.23 Å", "Ru1": "4 Zr at 2.76 Å, 4 Nb at 2.81 Å and 6 Ru (2 at 3.19 and 4 at 3.20 Å)", "Ru2": "6 Nb (2 at 2.71 and 4 at 2.76 Å), 2 Zr at 2.78 Å and 6 Ru (2 at 3.18, 2 at 3.19 and 2 at 3.20 Å)"}, "lowest_mixture_of_other_formulas": [{"formula": "NbRu", "space_group": "Immm", "share_of_atoms": 0.667, "formation_energy_eV_per_atom": -0.309, "structure_is_by_analogy": true}, {"formula": "ZrRu", "space_group": "Pm-3m", "share_of_atoms": 0.333, "formation_energy_eV_per_atom": -0.72, "structure_is_from": "the Materials Project"}], "energy_above_that_mixture_meV_per_atom": 74}, "structure": {"cell": {"a": 4.513, "b": 13.569, "c": 3.188}, "sites": [["Zr", "2a", 0, 0, 0], ["Nb", "4i", 0, 0.3295, 0], ["Ru", "2c", 0.5, 0, 0.5], ["Ru", "4j", 0, 0.1676, 0.5]], "relaxed_in": "r²SCAN", "before_relaxation": {"source": "a calculated one from the Alexandria database", "space_group": "Cmmm", "cell": {"a": 4.606, "b": 13.842, "c": 3.123}, "sites": [["Zr", "2a", 0, 0, 0], ["Nb", "4i", 0, 0.3332, 0], ["Ru", "2c", 0.5, 0, 0.5], ["Ru", "4j", 0, 0.173, 0.5]]}}, "notes_on_the_results": {"notes": ["DFT often gives a metal weak moments that the real one lacks, so this one's may not be real."]}, "run_times": {"relaxation_and_ground_state": ["The learned potential PET-MAD, first guess at the structure, which DFT may not use (6 atoms): 17 s on 4 vCPUs (AMD EPYC).", "r²SCAN single point, 11 runs: from 9 s (6 atoms, 320 k-points, light settings) to 86 s (12 atoms, 160 k-points, spin-polarised, light settings) on 4 vCPUs (Intel Xeon), summing to 6.8 min.", "r²SCAN single point, 2 runs (12 atoms, 168 k-points, spin-polarised, light settings): 20 to 38 s each on 16 vCPUs (Intel Xeon).", "r²SCAN relaxation, 6 runs: from 15 s (6 atoms, 936 k-points, spin-polarised, 5 steps) to 89 s (12 atoms, 192 k-points, spin-polarised, 10 steps) on 16 vCPUs, summing to 4.2 min.", "r²SCAN relaxation (6 atoms, 384 k-points, 10 steps): 42 s on 4 vCPUs (Intel Xeon).", "r²SCAN single point, 4 runs (12 atoms, 160 k-points, spin-polarised, light settings): 2.3 to 3.1 min each on 4 vCPUs (Intel Xeon), summing to 11 min.", "r²SCAN single point, 3 runs (12 atoms, spin-polarised): from 33 s (192 k-points, light settings) to 37 s (480 k-points) on 16 vCPUs, summing to 1.8 min.", "r²SCAN relaxation, 2 runs (12 atoms, 480 k-points, spin-polarised, 14 steps): 11 min each on 16 vCPUs (Intel Xeon).", "r²SCAN single point with band energies (6 atoms, 960 k-points, bands at 359 k-points, spin-polarised): 31 s on 16 vCPUs (Intel Xeon).", "Together these used 9.1 vCPU-hours."]}}